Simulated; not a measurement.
{"formula": "Ba2MnP2", "space_group": "Ibam", "property": "relaxed structure and formation energy", "method": {"name": "r²SCAN+rVV10", "program": "dft"}, "notes": ["A learned potential took the relaxation's first steps, and DFT finished it. No distortion of lower symmetry was looked for, except any that an order of spins or orbitals brings, so the crystal may be unstable against one.", "The hull is built from a list of measured and predicted phases of these elements, in the same method. Most of those were relaxed by a learned potential and then loosely by DFT, which in a few left the potential's cell as it was.", "In our tests the cohesive energies of 22 transition metals missed by 0.4 eV per atom on average, and a compound carries its elements' errors in proportion.", "Our list of phases has no other structure of this formula, so none was compared.", "Its gap is called direct or indirect in the zone of the magnetic cell, which is twice as large as the crystal's primitive cell and folds its bands.", "Without a U, the gap in r²SCAN+rVV10 of a compound with moments on an open d shell can be several times too narrow.", "r²SCAN+rVV10 can choose the wrong magnetic order, or give one to a crystal that really has none."], "structure": {"cell": {"a": 6.87, "b": 13.13, "c": 6.275}, "sites": [["Ba", "8j", 0.1806, 0.357, 0], ["Mn", "4a", 0, 0, 0.25], ["P", "8j", 0.1981, 0.1041, 0]], "relaxed_in": "r²SCAN+rVV10", "before_relaxation": {"source": "a calculated one from the Alexandria database", "space_group": "Ibam", "cell": {"a": 6.915, "b": 13.233, "c": 6.352}, "sites": [["Ba", "8j", 0.1826, 0.3575, 0], ["Mn", "4a", 0, 0, 0.25], ["P", "8j", 0.1961, 0.1033, 0]]}}, "values": {"formation_energy_eV_per_atom": -1.157, "energy_above_hull_meV_per_atom": 2, "cohesive_energy_eV_per_atom": 4.16, "band_gap_eV": 0.86, "gap_is_direct": false, "least_direct_gap_eV": 0.89, "density_g_per_cm3": 4.59, "volume_Å3_per_atom": 28.3, "magnetic_order": "antiferromagnetic", "kind_of_order_is_decided_in_this_method": true, "net_moment_μB_per_formula_unit": 0.0, "dimensions_of_bonding": 3, "is_polar": false, "nearest_neighbours_Å": {"Mn–P": 2.49, "Ba–Mn": 3.29}, "neighbours": {"Ba": "2 Mn at 3.29 Å, 6 P at 3.29 to 3.59 Å and 2 Ba at 4.00 Å [BaP₆ octahedron, angles 67 to 103°]", "Mn": "4 P at 2.49 Å, 2 Mn at 3.14 Å and 4 Ba at 3.29 Å [MnP₄ tetrahedron, angles 102 to 114°]", "P": "2 Mn at 2.49 Å (78° apart) and 6 Ba at 3.29 to 3.59 Å"}, "lowest_mixture_of_other_formulas": [{"formula": "Ba3P2", "space_group": "I-42d", "share_of_atoms": 0.5, "formation_energy_eV_per_atom": -1.259, "structure_is_from": "the Materials Project"}, {"formula": "BaMn2P2", "space_group": "I4/mmm", "share_of_atoms": 0.5, "formation_energy_eV_per_atom": -1.059, "structure_is_from": "the Materials Project"}], "energy_above_that_mixture_meV_per_atom": 2}, "notes_on_the_results": {"notes": ["Through its 6 P, Ba shares faces with 2 Mn, edges with 12 Ba, and corners with 6 Ba (Ba–P–Ba 145 to 168°) and 6 Mn. Through its 4 P, Mn shares faces with 4 Ba, edges with 2 Mn, and corners with 12 Ba.", "The formation energy is relative to bcc Ba, antiferromagnetic δ-Mn (lower in r²SCAN+rVV10 than its usual form) and black P (measured enthalpies usually start from red P or else from white P, which lies higher)."], "on_the_method": {"known_error": "On compounds with a large volume per atom in our tests, it missed measured formation enthalpies by 0.06 eV per atom and volumes by 1.7% on average. Its competing phases and elements may have used any of our builds. Put on one zero, their energies agreed within 0.13 meV per atom in nine of ten, but about one magnetic run in fifty ended in another state."}}, "run_times": {"relaxation_and_ground_state": ["The learned potential PET-OMat, first guess at the structure, which DFT may not use (10 atoms): 10 s on 4 vCPUs (Intel Xeon).", "r²SCAN+rVV10 single point (10 atoms, 32 k-points, spin-polarised): 13 s on 4 vCPUs (AMD EPYC).", "r²SCAN+rVV10 single point, 12 runs (spin-polarised): from 5 s (10 atoms, 144 k-points, light settings) to 18 s (20 atoms, 108 k-points, light settings) on 16 vCPUs (AMD EPYC), summing to 2.4 min.", "r²SCAN+rVV10 relaxation, 2 runs (spin-polarised, 5 steps): 19 s (10 atoms, 128 k-points) and 25 s (20 atoms, 50 k-points) on 16 vCPUs (AMD EPYC).", "r²SCAN+rVV10 single point with band energies, 3 runs (20 atoms, 100 k-points, spin-polarised): from 26 s (bands at 15 k-points) to 50 s (bands at 90 k-points) on 16 vCPUs (AMD EPYC), summing to 1.9 min.", "Together these used 82 vCPU-minutes."]}}